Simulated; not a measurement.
{"formula": "Sc2NpO6", "space_group": "P4_2/mnm", "property": "refractive index and optical absorption", "method": {"name": "r²SCAN by independent particles, moved to HSE06's gap, without excitons, local fields, phonons or spin–orbit coupling", "program": "dft", "known_error": "We have no test on magnets, and in our tests on 54 other crystals with direct gaps over 1.2 eV, it missed the refractive index measured below the gap by 3% on average."}, "notes": ["In a magnet one shift for all transitions is crude, and those within an ion's own shell, which colour many such crystals, are missing. With Np, spin–orbit coupling could lower the edge by anything from almost nothing to about 1.2 eV, and no value from this spectrum is corrected for that. If p, d or f levels of Np form a band edge, spin–orbit coupling mixes them, which can brighten a weak or forbidden transition, though not one that parity forbids, and can shrink the spread between polarisations. r²SCAN misplaces the f levels of Np, so the transitions from or to them are unreliable.", "Spin–orbit coupling, which is left out, splits a partly filled f shell, and may change the gap and this spectrum markedly.", "The onsets share the error of HSE06's gap. We have no test on such magnets, and in our tests on four magnetic dioxides of actinides HSE06 missed the measured gap by 0.3 eV on average.", "The remaining notes are on the crystal's structure and ground state.", "A partly filled 5f shell has several states in r²SCAN, and a calculation can end in one that is up to 0.1 eV per atom above the lowest, with another gap and another ranking of the magnetic orders.", "The ground state's moments on neptunium are the spins alone, without the orbital moments that spin–orbit coupling brings. The real moments on neptunium, and their order, may be quite different, or they may vanish.", "r²SCAN puts the filled 5f levels of neptunium too high and the empty ones too low, so the real gap may be much wider than r²SCAN's, as it was by 1.5 to 2 eV in our tests of three dioxides.", "With spin–orbit coupling a gap in r²SCAN is usually too narrow, so it needn't be nearer the real one than the gap without.", "r²SCAN can choose the wrong magnetic order, or give one to a crystal that really has none."], "caution": "Some of these results are doubtful; see the notes after them.", "values": {"refractive_index_at_long_wavelengths": 2.14, "electronic_permittivity": 4.58, "refractive_index_at_589_nm": 2.2, "refractive_index_at_589_nm_by_polarisation": {"across c": 2.16, "along c": 2.3}, "birefringence_at_long_wavelengths": 0.136, "birefringence_at_589_nm": 0.143, "abbe_number": 25, "onset_of_direct_absorption_at_1_per_μm_eV": 3.75, "onset_above_band_gap_eV": 0.02, "onset_of_direct_absorption_at_10_per_μm_eV": 4.69, "direct_absorption_at_589_nm_per_μm": 0, "efficiency_of_an_ideal_solar_cell_0.5_μm_thick_by_direct_absorption_percent": 0.3}, "structure": {"cell": {"a": 4.852, "c": 9.748}, "sites": [["Sc", "4e", 0, 0, 0.3352], ["Np", "2a", 0, 0, 0], ["O", "4f", 0.3034, 0.3034, 0], ["O", "8j", 0.3092, 0.3092, 0.337]], "relaxed_in": "r²SCAN", "starting_structure": "a calculated one from the Alexandria database"}, "ground_state": {"method": "r²SCAN", "program": "dft", "energy_above_hull_meV_per_atom": 0, "magnetic_order": "antiferromagnetic"}, "notes_on_the_results": {"notes": ["Every transition is moved up by 1.63 eV, which makes the least direct gap 3.73 eV, as in HSE06. That is also its band gap.", "The transition across r²SCAN's least direct gap is forbidden or nearly so: its Kane energy 2|p|²/m is under 0.01 eV. The first transition at that point whose mean Kane energy is 1 eV or more lies 2.11 eV higher.", "Some polarisation reaches 1 per μm at 3.74 eV, and at 3.83 eV all of them do, a spread of 0.09 eV. By axis, it is first reached at 3.74 eV across c and 3.83 eV along c.", "Up to 11 eV, the mean ε₂, smoothed by 0.1 eV, has peaks of 4.3 at 5.1 eV, 4.7 at 6.0 eV and 7.0 at 8.3 eV.", "The order of its spins splits polarisations that the given structure makes alike, so the spread of the onsets is unsure, and the birefringence may owe something to that order.", "The remaining notes are on the crystal's structure and ground state.", "The ground state's band edges weren't searched for again with spin–orbit coupling, so its gap with that may be too wide."]}, "run_times": {"this_property": ["HSE06 single point with band energies, 2 runs (36 atoms, 45 k-points, bands at 9 k-points, spin-polarised): 15 to 16 min each on 32 vCPUs (AMD EPYC).", "PBEsol+U single point, 2 runs (36 atoms, 12 k-points, spin-polarised): 22 to 45 s each on 4 vCPUs.", "PBEsol+U search for the lowest filling of the orbitals (36 atoms, 12 k-points, spin-polarised, light settings): 4.4 min on 4 vCPUs (Intel Xeon Platinum 8259CL).", "r²SCAN single point with independent-particle optics, 2 runs (36 atoms, 96 k-points, spin-polarised): 82 s (1 k-point for the optics, 138 empty bands) and 54 min (190 empty bands, k·p interpolation between the k-points) on 16 vCPUs.", "Together these used 31 vCPU-hours."]}}